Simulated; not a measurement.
{"formula": "MnCoSi", "space_group": "P-62m", "property": "magnetic ground state among collinear orders", "method": {"name": "r²SCAN", "program": "dft", "known_error": "On metals of V to Ni other than oxides and halides in our tests, it told rightly whether a magnet has a net moment or is an antiferromagnet in 82 of 96, made strong magnets' net moments 14% too large on average, and gave moments to 13 of 22 that have no magnetic order. Its competing phases and elements may have used one too. Put on one zero, their energies agreed within 0.13 meV per atom in nine of ten, but about one magnetic run in fifty ended in another state."}, "notes": ["The moments are spins alone, and a site's is that within a sphere whose radius is about 0.4 of its atom's shortest bond.", "A label such as Si1 counts that element's sites, in the structure's order.", "Moments that are too large can reverse the polarisation's sign, as they do in iron.", "r²SCAN puts the magnetic metals Cr, Fe and Co too low in energy beside many of their compounds, so one that has been made can seem unstable, most of all where that element is among its competing phases.", "In our tests r²SCAN made most magnetic metals' net moments too large, a few by over half. A weak moment can be several times too large, and even a large one may not be real.", "r²SCAN's large moments on Mn made several metals' volumes over 5% too large in our tests."], "caution": "Some of these results are doubtful; see the notes after them.", "structure": {"cell": {"a": 6.189, "c": 3.255}, "sites": [["Mn", "3f", 0.4039, 0, 0], ["Co", "3g", 0.7458, 0, 0.5], ["Si", "1a", 0, 0, 0], ["Si", "2d", "1/3", "2/3", 0.5]], "relaxed_in": "r²SCAN", "starting_structure": "a calculated one from the Open Quantum Materials Database"}, "values": {"magnetic_order": "ferromagnetic", "kind_of_order_is_decided_in_this_method": true, "net_moment_μB_per_formula_unit": 4.28, "magnetisation_T": 1.39, "site_moments_μB": {"Mn": 3.32, "Co": 1.15, "Si1": -0.07, "Si2": -0.15}, "spin_polarisation_at_fermi_level_percent": -70, "list_of_orders": [{"order": "parallel spins", "energy_meV_per_magnetic_atom": 0}, {"order": "spins opposed in 1/3 of the Co–Mn pairs at 2.67 Å, 2/3 of the Co–Co pairs at 2.69 Å and none of the Mn–Mn pairs at 3.30 Å (0.7 μB on Co)", "energy_meV_per_magnetic_atom": 118}, {"order": "spins opposed in 2/3 of the Co–Mn pairs at 2.67 Å, none of the Co–Co pairs at 2.69 Å and none of the Mn–Mn pairs at 3.30 Å (0.6 to 1.3 μB on Co)", "energy_meV_per_magnetic_atom": 120}]}, "measured": ["Measured on MnCoSi (Pnma): ordered moment 2.6 μB (for Mn, 4.2 K, neutron diffraction).", "Measured on MnCoSi (TiNiSi type, Pnma): ordered moment 0.6 μB (for Co, approximate).", "Measured on MnCoSi (TiNiSi type, Pnma): ordered moment 0.9 μB (for Co)."], "ground_state": {"method": "r²SCAN", "program": "dft", "energy_above_hull_meV_per_atom": 24}, "notes_on_the_results": {"notes": ["By their coarse meshes of k-points, the list's energies can be several meV off.", "The polarisation is averaged over about 0.1 eV, and is negative since it favours the minority spin.", "The crystal lies 24 meV per atom above another structure of this formula, a measured one (COD 1009071) in space group Pnma.", "This is the lowest state found from 15 collinear starts. The list's distances and energies, per Mn or Co atom, are from rougher runs with fewer k-points, on the structure relaxed from parallel spins. One opposed order ends in a cell of another shape, which differs from this one by a strain of up to 9%, and lies 75 meV per Mn or Co atom above this state. That isn't a coupling of the spins. The list leaves out further states, from +122 up."]}}